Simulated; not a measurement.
{"formula": "Ni6GeSb", "space_group": "Pmm2", "property": "optical response and colour of a metal", "method": {"name": "r²SCAN", "program": "dft", "known_error": "In our tests on 21 metals, its reflectance near 633 nm missed the measured one by 4 percentage points in the median, but by 19 to 28 in copper, TiN and AuAl₂, and in an earlier test by 38 in VN."}, "notes": ["The spectrum is that of independent particles, without local fields or spin–orbit coupling. The free electrons' damping isn't calculated, but taken as 0.1 eV. The transitions between bands are smeared by 0.1 eV, and their lifetimes, which would smooth peaks and dips, are left out.", "A reflectance is a flat surface's at normal incidence, and the colour is that of its mirror reflection in daylight. They and ε are means over polarisations. The film is free-standing and has that mean ε, and the sunlight is AM1.5G. The sphere is far smaller than the wavelength, and a value for a range is a mean over photon energy.", "The lowest plasmon is taken as the first energy at which ε₁ rises through zero with an ε₂ under 2, or under 5 if that zero is sharp. The strongest peak of energy loss can lie far higher. Over 8 eV ε₁ often grazes zero, so the plasmon can be many eV wide, and another zero could have counted. Its energy hasn't been tested against measurement."], "caution": "The crystal's structure or ground state is in some doubt; see the notes after the results.", "values": {"unscreened_plasma_energy_of_free_electrons_eV": 4.89, "least_unscreened_plasma_energy_over_polarisations_eV": 4.1, "polarisation_of_plasmon_and_onset": "along a", "lowest_plasmon_eV": 18.44, "interband_onset_eV": null, "reflectance_percent": {"450 nm": 43, "550 nm": 53, "633 nm": 58, "650 nm": 60}, "permittivity_at_633_nm": {"ε1": -5.9, "ε2": 15}, "interband_ε2": {"0.5 eV": 52, "0.75 eV": 36, "1 eV": 29, "1.25 eV": 26, "1.5 eV": 21, "2 eV": 14, "3 eV": 7.7, "5 eV": 8.8}, "plasmonic_quality_−ε1/ε2_at_633_nm": 0.39, "colour_CIELAB": {"L*": 78, "a*": 0, "b*": 11, "C*": 11}, "sunlight_absorbed_by_an_opaque_piece_percent": 40, "daylight_through_a_10_nm_film_percent": 33, "width_of_hyperbolic_range_eV": 0.0, "absorption_of_a_small_sphere_in_water_um2_per_um3": {"400 to 700 nm": 24, "700 to 1350 nm": 5.6}, "mean_interband_ε2_from_800_to_2500_nm": 31}, "structure": {"cell": {"a": 4.151, "b": 5.188, "c": 4.381}, "sites": [["Ni", "1a", 0, 0, 0], ["Ni", "1d", 0.5, 0.5, 0.3651], ["Ni", "2g", 0, 0.2597, 0.5149], ["Ni", "2h", 0.5, 0.2587, 0.867], ["Ge", "1b", 0, 0.5, 0.0067], ["Sb", "1c", 0.5, 0, 0.3715]], "relaxed_in": "r²SCAN", "starting_structure": "a calculated one, made by putting other elements into a structure from the Materials Project or the Crystallography Open Database and relaxing it with the learned potential PET-OMat"}, "ground_state": {"method": "r²SCAN", "program": "dft", "energy_above_hull_meV_per_atom": 48, "magnetic_order": "none"}, "notes_on_the_results": {"notes": ["The free electrons' plasma energy is 4.89 eV (5.5 along a, 4.1 along b and 4.9 along c). The plasmon is given for light polarised along a, where the crystal conducts best. That polarisation's ε₁ first rises through zero at 2.83 eV, but with an ε₂ of 7.3 that is too damped to count as a plasmon. The lowest zero that is sharp, or has little loss, is the plasmon at 18.44 eV.", "Up to 8 eV, the mean ε₂ of the transitions between bands has a local peak of 9.2 at 6.4 eV. For light polarised along a, the ε₂ of the transitions between bands is already over 1 at 0.3 eV, the lowest energy that is looked at, so no onset is given. A clear window, in which it stays under 1 just above the plasmon, is looked for only where the plasmon lies under 5 eV.", "At 633 nm, depending on the polarisation, it reflects 60% along a, 56% along b and 60% along c, a contrast of 3 points by the unrounded values.", "Between 0.5 and 5 eV, a small sphere of it in water absorbs with its most prominent peak at 2.82 eV, where its cross-section for each volume is 34 μm² per μm³ and ε is −0.11 + 7.3i for the polarisation that absorbs most. By 5 eV that cross-section has risen further, to 42. The sphere's plasmon needs ε₁ near −3.5 and a small ε₂.", "From 7.02 eV to 7.57 eV, ε₁ is negative for one polarisation and positive for another, and that is the widest of several such stretches. But to count as hyperbolic it has to be larger in size than ε₂ in both, and no such range is 0.05 eV wide. Within that stretch it comes nearest at 7.36 eV, where ε is 0.36 + 7.3i along a, −0.05 + 7.1i along b and −0.33 + 6.6i along c.", "The remaining notes are on the crystal's structure and ground state.", "Another structure of this formula, one from Alexandria in space group P4/mmm, lies 24 meV per atom below the crystal."]}, "run_times": {"this_property": ["r²SCAN single point with independent-particle optics (8 atoms, 588 k-points, 294-point k-mesh for the optics, 134 bands, k·p interpolation between the k-points): 3.2 min on 4 vCPUs (Intel Xeon)."]}}